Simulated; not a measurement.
{"formula": "Ce2RuRh3P4", "space_group": "P-4m2", "property": "relaxed structure and formation energy", "method": {"name": "r²SCAN", "program": "dft", "known_error": "On compounds other than oxides and halides in our tests, it missed measured formation enthalpies by 0.06 eV per atom and volumes by 1.6% on average. Its competing phases and elements may have used any of our builds. Put on one zero, their energies agreed within 0.13 meV per atom in nine of ten, but about one magnetic run in fifty ended in another state."}, "notes": ["A learned potential took the relaxation's first steps, and DFT finished it. No distortion of lower symmetry was looked for, except any that an order of spins or orbitals brings, so the crystal may be unstable against one.", "The hull is built from a list of measured and predicted phases of these elements, in the same method. Most of those were relaxed by a learned potential and then loosely by DFT, which in a few left the potential's cell as it was.", "In our tests the cohesive energies of 22 transition metals missed by 0.4 eV per atom on average, and a compound carries its elements' errors in proportion.", "The states at the Fermi level are averaged over about 0.1 eV.", "A label such as Rh1 counts that element's sites, in the structure's order.", "Our list of phases has no other structure of this formula, so none was compared.", "r²SCAN leaves the 4f electron of trivalent Ce at the Fermi level, which can make an insulator a metal. A partly filled 4f shell has several states in r²SCAN, and a calculation can end in one that is up to 0.1 eV per atom above the lowest.", "r²SCAN can give a metal moments that are too large, or that the real one lacks, and can choose the wrong order.", "The moment on Ce is the spin alone, without the orbital moment, which opposes the spin and is usually larger."], "structure": {"cell": {"a": 4.165, "c": 9.444}, "sites": [["Ce", "2g", 0, 0.5, 0.2593], ["Ru", "1a", 0, 0, 0], ["Rh", "1b", 0.5, 0.5, 0], ["Rh", "2g", 0, 0.5, 0.6119], ["P", "1c", 0.5, 0.5, 0.5], ["P", "1d", 0, 0, 0.5], ["P", "2g", 0, 0.5, 0.8665]], "relaxed_in": "r²SCAN", "before_relaxation": {"source": "a calculated one from the Alexandria database", "space_group": "P-4m2", "cell": {"a": 4.158, "c": 9.476}, "sites": [["Ce", "2g", 0, 0.5, 0.2573], ["Ru", "1a", 0, 0, 0], ["Rh", "1b", 0.5, 0.5, 0], ["Rh", "2g", 0, 0.5, 0.614], ["P", "1c", 0.5, 0.5, 0.5], ["P", "1d", 0, 0, 0.5], ["P", "2g", 0, 0.5, 0.8648]]}}, "values": {"formation_energy_eV_per_atom": -1.214, "energy_above_hull_meV_per_atom": 0, "cohesive_energy_eV_per_atom": 5.62, "band_gap_eV": 0.0, "states_at_fermi_level_per_eV_per_atom": 0.62, "unenhanced_sommerfeld_coefficient_mJ_per_K2_per_mol_of_atoms": 1.45, "density_g_per_cm3": 8.25, "volume_Å3_per_atom": 16.38, "magnetic_order": "antiferromagnetic", "kind_of_order_is_decided_in_this_method": true, "net_moment_μB_per_formula_unit": 0.0, "dimensions_of_bonding": 3, "is_polar": false, "nearest_neighbours_Å": {"Rh–P": 2.34, "Ru–P": 2.43, "Ce–P": 3.08}, "neighbours": {"Ce": "8 P (4 at 3.08 and 4 at 3.18 Å), 7 Rh (4 at 3.19, 2 at 3.21 and 1 at 3.33 Å) and 2 Ru at 3.21 Å [1 more P at 3.71 Å]", "Ru": "4 P at 2.43 Å, 4 Rh at 2.94 Å and 4 Ce at 3.21 Å [RuP₄ tetrahedron, angles 106 to 118°]", "Rh1": "4 P at 2.43 Å, 4 Ru at 2.94 Å and 4 Ce at 3.21 Å [RhP₄ tetrahedron, angles 106 to 118°]", "Rh2": "5 P (4 at 2.34 and 1 at 2.40 Å) and 5 Ce (4 at 3.19 and 1 at 3.33 Å) [distorted RhP₅ square pyramid]", "P1 and P2": "4 Rh at 2.34 Å and 4 Ce at 3.08 Å", "P3": "3 Rh (1 at 2.40 and 2 at 2.43 Å), 2 Ru at 2.43 Å and 4 Ce at 3.18 Å"}, "shortest_distances_of_other_pairs_Å": {"Rh–Rh": 3.63}, "lowest_mixture_of_other_formulas": [{"formula": "CeRh2P2", "space_group": "P4/nmm", "share_of_atoms": 0.75, "formation_energy_eV_per_atom": -1.232, "structure_is_from": "the Materials Project"}, {"formula": "CeRu2P2", "space_group": "I4/mmm", "share_of_atoms": 0.25, "formation_energy_eV_per_atom": -1.115, "structure_is_from": "the Materials Project"}], "energy_above_that_mixture_meV_per_atom": -11}, "notes_on_the_results": {"notes": ["Through its 8 P, Ce shares faces with 4 Ce and 5 Rh, edges with 4 Ce, 2 Ru and 2 Rh, and corners with 4 Ce, 4 Ru and 8 Rh. Through its 4 P, Ru shares edges with 4 Ce and 4 Rh, and corners with 8 Ce, 4 Ru (Ru–P–Ru 118°) and 4 Rh. Through its 4 P, Rh1 shares edges with 4 Ce and 4 Ru, and corners with 8 Ce and 8 Rh (Rh–P–Rh 118 to 121°). Through its 5 P, Rh2 shares faces with 5 Ce, edges with 4 Rh, and corners with 4 Ce, 2 Ru and 6 Rh (Rh–P–Rh 121 to 126°).", "The formation energy is relative to fcc Ce, hcp Ru, fcc Rh and black P (measured enthalpies usually start from red P or else from white P, which lies higher).", "The relaxed crystal is itself among the listed phases, one from Alexandria."]}, "run_times": {"relaxation_and_ground_state": ["The learned potential PET-MAD, first guess at the structure, which DFT may not use (10 atoms): 12 s on 4 vCPUs (Intel Xeon).", "r²SCAN single point, 7 runs: from 15 s (10 atoms, 196 k-points, light settings) to 83 s (20 atoms, 98 k-points, spin-polarised, light settings) on 4 vCPUs (Intel Xeon), summing to 4.7 min.", "r²SCAN single point, 7 runs (spin-polarised): from 24 s (10 atoms, 576 k-points) to 59 s (40 atoms, 54 k-points, light settings) on 16 vCPUs (Intel Xeon), summing to 4.2 min.", "r²SCAN relaxation (10 atoms, 256 k-points, spin-polarised, 6 steps): 22 s on 16 vCPUs (Intel Xeon).", "r²SCAN single point with band energies (20 atoms, 288 k-points, bands at 143 k-points, spin-polarised): 2.5 min on 16 vCPUs (Intel Xeon).", "Together these used 2.2 vCPU-hours."]}}